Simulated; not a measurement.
{"formula": "ZnMnCr4S8", "space_group": "F-43m", "property": "electronic permittivity and Born charges", "method": {"name": "HSE06 perturbation theory, with the ions held, on the structure from r²SCAN, in its magnetic order", "program": "dft", "known_error": "In our tests of HSE06 on 15 magnetic insulators, beside four in which it gave no value or didn't finish, the electronic permittivity was typically 6% from the measured one, and no crystal's mean error was much over 10%, except in two compounds of Eu, whose values were 20 and 51% too high."}, "notes": ["The indices and the reflectance, at normal incidence, hold well below the gap and above the vibrations, and the polarisability is by Clausius and Mossotti's relation.", "Tensors have x along a and y in the plane of a and b, and a Born tensor is that of the atom at its site's listed position, with a row for each direction of the field. An element's sites are numbered in the structure's order.", "The structure's stability wasn't tested in HSE06.", "The remaining notes are on the crystal's structure and ground state.", "r²SCAN can choose the wrong magnetic order, or give one to a crystal that really has none."], "caution": "Some of these results are doubtful; see the notes after them.", "structure": {"cell": {"a": 10.045}, "sites": [["Zn", "4a", 0, 0, 0], ["Mn", "4c", 0.25, 0.25, 0.25], ["Cr", "16e", 0.6246, 0.6246, 0.6246], ["S", "16e", 0.3861, 0.3861, 0.3861], ["S", "16e", 0.8651, 0.8651, 0.8651]], "relaxed_in": "r²SCAN", "starting_structure": "a calculated one from the Materials Project"}, "values": {"electronic_permittivity": 7.36, "refractive_index": 2.71, "principal_refractive_indices": [2.712, 2.712, 2.712], "birefringence": 0.0, "reflectance_below_the_gap": 0.213, "electronic_polarisability_Å3_per_formula_unit": 41.1, "electronic_permittivity_tensor": [[7.36, 0, 0], [0, 7.36, 0], [0, 0, 7.36]], "born_charges_e": [{"site": "Zn", "mean": 2.3}, {"site": "Mn", "mean": 2.19}, {"site": "Cr", "mean": 2.35, "tensor": [[2.35, 0.61, 0.61], [0.61, 2.35, 0.61], [0.61, 0.61, 2.35]]}, {"site": "S1", "mean": -1.76, "tensor": [[-1.76, -0.08, -0.08], [-0.08, -1.76, -0.08], [-0.08, -0.08, -1.76]]}, {"site": "S2", "mean": -1.72, "tensor": [[-1.72, -0.08, -0.08], [-0.08, -1.72, -0.08], [-0.08, -0.08, -1.72]]}]}, "ground_state": {"method": "r²SCAN", "program": "dft", "energy_above_hull_meV_per_atom": 1, "magnetic_order": "ferrimagnetic"}, "notes_on_the_results": {"notes": ["Where the gap without exact exchange is narrow or closed, as it is here, HSE06's electronic permittivity can be far off.", "The remaining notes are on the crystal's structure and ground state.", "Without a U, the gap in r²SCAN of a compound with moments on an open d shell can be several times too narrow."]}, "run_times": {"this_property": ["HSE06 single point (14 atoms, 3×3×3 k-mesh, spin-polarised): 23 s on 16 vCPUs (AMD EPYC).", "HSE06 DFPT permittivity and Born charges with their ground state (14 atoms, 3×3×3 k-mesh, further k-points of its own for the field's response, spin-polarised): 3.0 min on 32 vCPUs (AMD EPYC).", "Together these used 1.7 vCPU-hours."]}}